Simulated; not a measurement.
{"material": "Hf0.5Zr0.5O2 with Cr on 12.5% of the cation sites and compensating vacancies on 3.12% of the O sites, stress-free", "series": ["Hf0.5Zr0.5O2 with 4 X on cation sites and 2 anion vacancies, in a cell of 32 formula units, stress-free: the element X changes", "Hf0.5Zr0.5O2 with 2n Cr on cation sites and n anion vacancies, in a cell of 32 formula units, stress-free: the number n changes", "Fluorite oxides with 4 Cr on cation sites and 2 anion vacancies, in a cell of 32 formula units, stress-free: the host changes"], "method": "Plane-wave PAW DFT in our DFT code, with static nuclei, in a neutral periodic cell of 32 formula units, Hf14Zr14Cr4O62. Structures were searched with the learned potential PET-MAD, which also proposed the steps, and relaxed on r²SCAN+rVV10's forces at the k-point (¼, ¼, ¼). Values in r²SCAN, PBEsol and LDA are each relaxed again in that functional, on its own lattice, and HSE06's are single points on the r²SCAN+rVV10 structures. Energies, gaps and charges are taken on four k-points that include Γ, after a search for lower electronic states, which also tries spin in the main method, and in the others if the gap is narrow. A gap is between the last filled and the first empty level there, a defect's included. The smooth cutoff is centred at 570 eV, or 510 eV in HSE06. The cell's edges are free and its angles held. The polar phase's long axis is a, its polar and spacer layers alternate along b, and its polar axis is c. Space groups are those of the pure oxides. The starting state was tested for a plateau by relaxing its atoms further, towards 0.001 eV/Å, and then its cell if they moved, and any fall of over 0.5 meV per formula unit was kept. The reversed states and any minimum on a route weren't tested so. The cations are in one fixed quasi-random arrangement. The moments of Cr start high and parallel, and there is no Hubbard U. The search for lower states seldom changes that order, though opposed moments can lie lower, and by unlike amounts in different structures. Coordinations are Hoppe's effective ones, with their weighted bond lengths. The dopants' and vacancies' sites aren't searched again in the reversed state, so it can differ in energy. Uniform reversal is a climbing elastic band on which the rows of anions along c are held in step, as is the ions' net shift along a and b. The atoms are otherwise free. A barrier is its top over the starting state. That top wasn't tested for a second unstable direction, so a lower way may lie beside it. The polarisation is half the charge that a reversal moves along c, by Berry phases. Those phases, and the images' and the reversed state's energies, are at (¼, ¼, ¼). The steepest slope is the field along c at which the band's own path would run downhill throughout. Nothing is relaxed in a field, so it only estimates the intrinsic coercive field. Real films switch by nuclei and moving walls, at lower fields. The free path holds no atoms, and its barrier depends on the cell's size. It was searched with PET-MAD, on which its way between the saddles rests. The other methods have only the saddle that is highest in the main one.", "known_errors": ["The checks against measurements give mean differences, for r²SCAN+rVV10 unless another method is named. Our marks were set beforehand. A value's is in brackets, and changes between compositions or stresses have to be within 50% of their size, with 80% going the right way.", "The polarisation by the tetragonal route, against spontaneous ones inferred from Y-doped HfO2 films: 12% off on 3 values (mark 20%). This met our marks.", "That polarisation, against √3 times the remanent one of (111) HfO2 films with Ce, Y or Zr: 2.1 times as large on 5 values (mark 20%); the changes are 46% off; 2 of 2 go the right way. This missed our marks. A remanent value counts only the part of a film that is polar and switches.", "The steepest slope of a uniform reversal's energy against its polarisation, on the route where it's least, against the coercive fields along c of (111) HfO2 films with Ce, Y or Zr: 7.7 times as large on 5 values (mark 50%). This missed our marks. Films switch by nuclei and moving walls.", "Barriers have no measured values. Other dopants weren't checked, nor the effects of vacancies or strain.", "VASP's r²SCAN+rVV10 differs by 4% on 22 barriers (of 74 meV per formula unit on average).", "In undoped crystals, on 24 barriers (of 106 meV per formula unit on average), the differences from the RPA are 5% for r²SCAN+rVV10, 7% for r²SCAN, 5% for PBEsol, 9% for LDA and 12% for HSE06.", "The free path is searched twice, the second time harder, and the lower sound one is kept. ", "Our DFT code warns that the Berry phases' mesh is coarse, but 2×2×4 k-points changed 15 polarisations by 0.3% at most.", "Another quasi-random arrangement of the dopants changed 48 uniform barriers by 11% on average, and 37 meV per formula unit at most."], "doubts": ["Some of these results are doubtful; see the notes after them."], "starting_state": {"r²SCAN+rVV10": {"a_b_c_A": [5.234, 5.016, 5.041], "volume_per_cation_site_A3": 33.09, "by_element": {"Cr": {"coordination": 5.3, "bond_A": 1.992, "bader_charge_e": 1.86}, "Hf": {"coordination": 6.5, "bond_A": 2.118, "bader_charge_e": 2.72}, "Zr": {"coordination": 6.5, "bond_A": 2.136, "bader_charge_e": 2.69}, "O": {"coordination": 3.3, "bond_A": 2.11, "bader_charge_e": -1.34}}, "mean_anion_shifts_from_fluorite_A": {"tetragonal_along_a": 0.354, "polar_along_c": 0.237, "antipolar_along_c": 0.273}, "moment_muB": 12.0}, "gap_eV": {"r²SCAN+rVV10": 2.13, "HSE06": 3.94}}, "uniform_reversal": {"by the tetragonal structure": {"motion": "The threefold oxygens go back through their fluorite sites, and the same layers end polar.", "barrier_meV_per_formula_unit": null, "polarisation_uC_per_cm2": {"r²SCAN+rVV10": 43.3, "r²SCAN": 40.2, "PBEsol": 43.4}, "no_polarisation": {"LDA": "The gap falls under 0.15 eV on this route."}, "reversed_state's_energy_meV_per_formula_unit": {"r²SCAN+rVV10": 17.9, "r²SCAN": 17.2, "PBEsol": 18.1, "LDA": 19.9}, "no_field": "In r²SCAN+rVV10, r²SCAN and PBEsol the band takes another way, or is too irregular for one.", "r²SCAN+rVV10": {"tetragonal_minimum": "a distorted one, in which only 52% of the Hf and Zr that could have eight bonds keep them", "anions'_mean_travel_against_the_cations_A": 0.484, "effective_charge_of_an_anion_over_that_travel_e": -1.9, "images": {"charge_switched_uC_per_cm2": [0.0, 4.3, 9.3, 11.9, 15.0, 17.8, 21.5, 24.0, 25.7, 35.2, 36.5, 40.7, 44.3, 51.0, 52.4, 60.1, 72.0, 79.6, 86.5], "energy_meV_per_formula_unit": [0.0, 4.9, 15.5, 22.6, 32.2, 41.0, 44.6, 44.8, 44.7, 38.9, 40.9, 45.0, 40.3, 49.6, 37.5, 40.8, 35.6, 24.1, 17.9], "largest_force_left_eV_per_A": 0.66}}, "top": {"r²SCAN+rVV10": {"a_b_c_A": [5.173, 5.075, 5.055], "volume_per_cation_site_A3": 33.18, "by_element": {"Cr": {"coordination": 4.9, "bond_A": 1.961, "bader_charge_e": 1.85}, "Hf": {"coordination": 6.7, "bond_A": 2.134, "bader_charge_e": 2.73}, "Zr": {"coordination": 6.4, "bond_A": 2.132, "bader_charge_e": 2.69}, "O": {"coordination": 3.2, "bond_A": 2.111, "bader_charge_e": -1.34}}, "mean_anion_shifts_from_fluorite_A": {"tetragonal_along_a": 0.285, "polar_along_c": -0.048, "antipolar_along_c": -0.022}, "moment_muB": 12.0}, "gap_eV": {"r²SCAN+rVV10": 1.6, "HSE06": 3.47}}}, "with the layers changing roles": {"motion": "The spacer layers turn polar as the polar ones turn into spacers. Halfway is the Pbcn structure, or the tetragonal one where the antipolar shift vanishes.", "barrier_meV_per_formula_unit": {"r²SCAN+rVV10": 26.5, "r²SCAN": 25.5, "PBEsol": 25.3, "LDA": 21.2, "HSE06": 24.8}, "polarisation_uC_per_cm2": {"r²SCAN+rVV10": 38.3, "r²SCAN": 36.8, "PBEsol": 40.0, "LDA": 42.2}, "steepest_slope_as_a_field_there_and_back_MV_per_cm": {"r²SCAN+rVV10": [8.4, 5.3], "r²SCAN": [7.5, 5.6], "PBEsol": [8.2, 6.0], "LDA": [7.4, 5.8]}, "reversed_state's_energy_meV_per_formula_unit": {"r²SCAN+rVV10": 3.3, "r²SCAN": -0.1, "PBEsol": -1.0, "LDA": 0.7}, "antipolar_shift_near_halfway_A": {"r²SCAN+rVV10": 0.09, "r²SCAN": 0.12, "PBEsol": 0.09, "LDA": 0.07}, "r²SCAN+rVV10": {"anions'_mean_travel_against_the_cations_A": 0.42, "effective_charge_of_an_anion_over_that_travel_e": -1.94, "images": {"charge_switched_uC_per_cm2": [0.0, 4.4, 8.8, 13.5, 18.4, 24.1, 30.4, 36.9, 44.6, 51.2, 56.9, 62.6, 67.6, 72.2, 76.6], "energy_meV_per_formula_unit": [0.0, 3.1, 9.8, 17.8, 23.7, 26.5, 25.9, 23.0, 21.0, 20.3, 18.6, 15.5, 11.3, 6.3, 3.3], "largest_force_left_eV_per_A": 0.08}}, "top": {"r²SCAN+rVV10": {"a_b_c_A": [5.195, 5.033, 5.057], "volume_per_cation_site_A3": 33.06, "by_element": {"Cr": {"coordination": 5.3, "bond_A": 1.985, "bader_charge_e": 1.86}, "Hf": {"coordination": 6.1, "bond_A": 2.109, "bader_charge_e": 2.72}, "Zr": {"coordination": 6.5, "bond_A": 2.141, "bader_charge_e": 2.69}, "O": {"coordination": 3.2, "bond_A": 2.106, "bader_charge_e": -1.34}}, "mean_anion_shifts_from_fluorite_A": {"tetragonal_along_a": 0.3, "polar_along_c": 0.1, "antipolar_along_c": 0.132}, "moment_muB": 12.0}, "gap_eV": {"r²SCAN+rVV10": 2.0, "HSE06": 3.85}}}, "across the cation planes": {"motion": "The threefold oxygens go on through a plane of cations, by the Pbcm structure. That moves charge the opposite way to the other two routes.", "barrier_meV_per_formula_unit": {"r²SCAN+rVV10": 179.8, "r²SCAN": 195.7, "PBEsol": 176.3, "LDA": 168.2, "HSE06": 214.5}, "polarisation_uC_per_cm2": {"r²SCAN+rVV10": 77.8, "r²SCAN": 79.2, "PBEsol": 78.0, "LDA": 78.0}, "steepest_slope_as_a_field_there_and_back_MV_per_cm": {"PBEsol": [18.4, 20.9], "LDA": [18.4, 22.7]}, "reversed_state's_energy_meV_per_formula_unit": {"r²SCAN+rVV10": 21.5, "r²SCAN": 23.8, "PBEsol": 22.5, "LDA": 20.9}, "no_field": "In r²SCAN+rVV10 and r²SCAN the band takes another way, or is too irregular for one.", "r²SCAN+rVV10": {"anions'_mean_travel_against_the_cations_A": 0.808, "effective_charge_of_an_anion_over_that_travel_e": -2.05, "images": {"charge_switched_uC_per_cm2": [0.0, 3.0, 7.5, 13.1, 20.2, 29.2, 42.1, 63.1, 83.0, 93.5, 105.9, 118.3, 128.7, 140.0, 146.7, 151.8, 155.6], "energy_meV_per_formula_unit": [0.0, 1.5, 8.1, 22.9, 47.6, 80.6, 122.0, 165.6, 179.6, 175.8, 161.4, 134.2, 104.7, 71.3, 42.5, 25.4, 21.5], "largest_force_left_eV_per_A": 1.55}}, "top": {"r²SCAN+rVV10": {"a_b_c_A": [5.265, 5.003, 4.864], "volume_per_cation_site_A3": 32.02, "by_element": {"Cr": {"coordination": 5.2, "bond_A": 1.996, "bader_charge_e": 1.86}, "Hf": {"coordination": 6.4, "bond_A": 2.123, "bader_charge_e": 2.71}, "Zr": {"coordination": 6.2, "bond_A": 2.127, "bader_charge_e": 2.66}, "O": {"coordination": 3.1, "bond_A": 2.1, "bader_charge_e": -1.33}}, "mean_anion_shifts_from_fluorite_A": {"tetragonal_along_a": 0.385, "polar_along_c": 0.644, "antipolar_along_c": 0.646}, "moment_muB": 12.0}, "gap_eV": {"r²SCAN+rVV10": 1.82, "HSE06": 3.68}}}}, "easiest_uniform_route": {"r²SCAN+rVV10": "with the layers changing roles", "r²SCAN": "with the layers changing roles", "PBEsol": "with the layers changing roles", "LDA": "with the layers changing roles", "HSE06": "with the layers changing roles"}, "lowest_free_path_found": {"search": "PET-MAD relaxed 14 paths, towards 3 reversed states. The one that was kept, by its r²SCAN+rVV10 top, began as the route with the layers changing roles, taken as a moving front. It has 1 high summit in PET-MAD, of which r²SCAN+rVV10 refined 1.", "barrier_meV_per_formula_unit": {"r²SCAN+rVV10": 10.2, "HSE06": 8.0}, "PET-MAD": {"deepest_well_on_the_way_under_both_polar_states_meV_per_formula_unit": 26}, "r²SCAN+rVV10": {"barrier_eV_per_cell": 0.33, "barrier_over_the_lowest_uniform_one": 0.38, "rows_of_oxygen_at_the_top": {"under a fifth of the way": 10, "on their way": 6, "over four fifths of the way": 0}}, "top": {"r²SCAN+rVV10": {"a_b_c_A": [5.219, 5.02, 5.062], "volume_per_cation_site_A3": 33.16, "by_element": {"Cr": {"coordination": 5.3, "bond_A": 1.984, "bader_charge_e": 1.86}, "Hf": {"coordination": 6.3, "bond_A": 2.113, "bader_charge_e": 2.72}, "Zr": {"coordination": 6.4, "bond_A": 2.136, "bader_charge_e": 2.69}, "O": {"coordination": 3.3, "bond_A": 2.108, "bader_charge_e": -1.34}}, "mean_anion_shifts_from_fluorite_A": {"tetragonal_along_a": 0.333, "polar_along_c": 0.172, "antipolar_along_c": 0.208}, "moment_muB": 12.0}, "gap_eV": {"r²SCAN+rVV10": 2.01, "HSE06": 3.84}}}, "changes": {"from": "Hf0.5Zr0.5O2, stress-free", "the barrier to uniform reversal with the layers changing roles, in meV per formula unit": "Not compared, as the two cases' bands pass by different structures halfway.", "the barrier to uniform reversal across the cation planes, in meV per formula unit": {"r²SCAN+rVV10": 31.6, "r²SCAN": 33.9, "PBEsol": 23.9, "LDA": 19.9, "HSE06": 33.0, "methods_agree_on_the_sign": "yes"}, "the barrier on the lowest free path found, in meV per formula unit": {"r²SCAN+rVV10": -46.6, "methods_agree_on_the_sign": "yes among these, but there is no value in r²SCAN, PBEsol and LDA", "note": "The two paths lead to different reversed states, by different routes, which the methods can rank differently."}, "the polarisation that reverses by the tetragonal structure, in μC/cm²": {"r²SCAN+rVV10": -10.5, "r²SCAN": -11.8, "PBEsol": -11.1, "methods_agree_on_the_sign": "yes among these, but there is no value in LDA"}, "the polarisation that reverses across the cation planes, in μC/cm²": {"r²SCAN+rVV10": 10.5, "r²SCAN": 10.7, "PBEsol": 11.0, "LDA": 11.3, "methods_agree_on_the_sign": "yes"}}, "r²SCAN+rVV10_structure_at_the_top_with_the_layers_changing_roles": {"cell_A": [[10.391, 0.0, 0.0], [0.0, 10.066, 0.0], [0.0, 0.0, 10.114]], "fractional_positions": {"Cr": "0.0085 0.9992 0.0136; 0.2146 0.5116 0.2695; 0.5531 0.4782 0.5040; 0.4897 0.7538 0.7626", "Hf": "0.0091 0.9991 0.5053; 0.9881 0.2552 0.7520; 0.0087 0.5015 0.5022; 0.9868 0.7510 0.2527; 0.2626 0.2538 0.5113; 0.2507 0.7503 0.4905; 0.4947 0.2628 0.2713; 0.4838 0.2520 0.7671; 0.5108 0.5221 0.0032; 0.4892 0.7399 0.2636; 0.7477 0.9986 0.7633; 0.7597 0.2385 0.0012; 0.7603 0.2341 0.5093; 0.7578 0.7515 0.0012", "Zr": "0.9828 0.2365 0.2510; 0.0032 0.5016 0.0109; 0.9979 0.7540 0.7624; 0.2394 0.0140 0.2523; 0.2646 0.9886 0.7540; 0.2629 0.2713 0.0358; 0.2359 0.4894 0.7694; 0.2569 0.7508 0.0032; 0.4977 0.0103 0.0149; 0.5136 0.9918 0.5136; 0.7320 0.0023 0.2515; 0.7386 0.5081 0.2499; 0.7421 0.5002 0.7612; 0.7563 0.7433 0.5143", "O": "0.1309 0.1337 0.1120; 0.1038 0.1376 0.3863; 0.1507 0.1383 0.6628; 0.0893 0.3902 0.1610; 0.1733 0.3990 0.4166; 0.0861 0.3938 0.6549; 0.1392 0.3545 0.8978; 0.1449 0.6404 0.1296; 0.0970 0.6339 0.3787; 0.1749 0.6232 0.6279; 0.1076 0.6241 0.8829; 0.0753 0.8978 0.1543; 0.1558 0.8918 0.3929; 0.1054 0.8815 0.6442; 0.1527 0.9071 0.9029; 0.3908 0.1400 0.1412; 0.3509 0.1218 0.3874; 0.4034 0.1096 0.6425; 0.3404 0.1284 0.8916; 0.3339 0.3872 0.1765; 0.4280 0.3573 0.4297; 0.3396 0.3627 0.6624; 0.3972 0.3797 0.9074; 0.4002 0.6473 0.1109; 0.3401 0.6255 0.3671; 0.3609 0.6303 0.8576; 0.3314 0.8891 0.1312; 0.4047 0.8665 0.3970; 0.3567 0.8368 0.6455; 0.4118 0.8760 0.8841; 0.6390 0.1430 0.1353; 0.6042 0.1277 0.3881; 0.6550 0.1149 0.6333; 0.6069 0.1424 0.8849; 0.5791 0.4036 0.1570; 0.6689 0.3778 0.3990; 0.5945 0.3673 0.6535; 0.6541 0.3954 0.9097; 0.6444 0.6399 0.1273; 0.5985 0.6188 0.3752; 0.6360 0.6116 0.6238; 0.6090 0.6512 0.8766; 0.5727 0.8972 0.1616; 0.6584 0.8779 0.4041; 0.6021 0.8713 0.6611; 0.6674 0.9090 0.9222; 0.8846 0.1007 0.1258; 0.8543 0.1079 0.3798; 0.9021 0.1193 0.6269; 0.8790 0.1178 0.8788; 0.8342 0.3520 0.1531; 0.9189 0.3504 0.4079; 0.8407 0.3580 0.6543; 0.8977 0.3677 0.9003; 0.8924 0.6104 0.1339; 0.8495 0.6098 0.3872; 0.9047 0.6202 0.6345; 0.8568 0.6208 0.8810; 0.8221 0.8436 0.1701; 0.9138 0.8528 0.4135; 0.8496 0.8637 0.6591; 0.9151 0.8610 0.9165"}}, "notes_on_the_results": {"doubts": ["A force of 0.25 eV/Å is left in the top of the route by the tetragonal structure, so its energy isn't given.", "In r²SCAN and LDA, the top of the route by the tetragonal structure didn't settle, so it has no value there.", "In LDA the band by the tetragonal structure settled on another way than in r²SCAN+rVV10, so its top isn't counted as this route's barrier.", "In PET-MAD the free path passes through a structure 26 meV per formula unit below both polar states. The barrier that is given counts from the start, and the climb out of that structure is larger.", "r²SCAN+rVV10 found no saddle near the free path's top, which was only relaxed across PET-MAD's path, and wasn't relaxed in other functionals.", "The free path's top lies at -0.56 eV a cell in PET-MAD and 0.33 in r²SCAN+rVV10, where an atom has moved 0.31 Å from the path. So the search is a poor guide here, and it wasn't tested that this saddle still joins the two states."]}, "run_times": ["tighter r²SCAN+rVV10 relaxations of the phases in our DFT code, 13 runs (94 atoms): 108 to 385 s each on 8 vCPUs (AMD EPYC, Intel Xeon).", "one route's r²SCAN+rVV10 relaxations and elastic bands in our DFT code, with starts and steps from PET-MAD, 5 runs (94 atoms): 6,358 to 19,899 s each on 8 vCPUs (AMD EPYC, Intel Xeon).", "a search for paths with PET-MAD, and its r²SCAN+rVV10 saddles in our DFT code, 2 runs (94 atoms): 1,638 to 3,108 s each on 16 vCPUs (AMD EPYC).", "r²SCAN+rVV10 single points in our DFT code, with a search for lower electronic states and Bader charges (94 atoms): 3,738 s on 8 vCPUs (Intel Xeon).", "the phases, bands and saddle relaxed again in r²SCAN, in our DFT code, with steps from PET-MAD (94 atoms): 35,370 s on 8 vCPUs (AMD EPYC 9755).", "tighter r²SCAN relaxations of the phases in our DFT code (94 atoms): 532 s on 8 vCPUs (AMD EPYC 9755).", "r²SCAN single points in our DFT code, with a search for lower electronic states (94 atoms): 2,308 s on 8 vCPUs (AMD EPYC 9755).", "the phases, bands and saddle relaxed again in PBEsol, in our DFT code, with steps from PET-MAD (94 atoms): 13,965 s on 8 vCPUs (AMD EPYC).", "tighter PBEsol relaxations of the phases in our DFT code (94 atoms): 450 s on 8 vCPUs (AMD EPYC 9755).", "PBEsol single points in our DFT code, with a search for lower electronic states (94 atoms): 1,004 s on 8 vCPUs (AMD EPYC 9755).", "the phases, bands and saddle relaxed again in LDA, in our DFT code, with steps from PET-MAD (94 atoms): 14,757 s on 8 vCPUs (AMD EPYC 9755).", "tighter LDA relaxations of the phases in our DFT code (94 atoms): 347 s on 8 vCPUs (AMD EPYC 9755).", "LDA single points in our DFT code, with a search for lower electronic states (94 atoms): 1,111 s on 8 vCPUs (AMD EPYC 9755).", "HSE06 single points in our DFT code, with a search for lower electronic states (94 atoms): 174 s on one H100.", "r²SCAN+rVV10 single points in our DFT code, with a search for lower electronic states and Berry phases (94 atoms): 8,229 s on 8 vCPUs (AMD EPYC 9755).", "r²SCAN single points in our DFT code, with a search for lower electronic states and Berry phases (94 atoms): 8,339 s on 8 vCPUs (AMD EPYC 9755).", "PBEsol single points in our DFT code, with a search for lower electronic states and Berry phases (94 atoms): 6,085 s on 8 vCPUs (AMD EPYC 9755).", "LDA single points in our DFT code, with a search for lower electronic states and Berry phases (94 atoms): 4,315 s on 8 vCPUs (AMD EPYC 9755).", "r²SCAN+rVV10 single points in our DFT code, with a search for lower electronic states, 2 runs (94 atoms): 329 to 521 s each on 16 vCPUs (AMD EPYC)."]}